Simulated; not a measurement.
{"film": "CuAl", "face": "η₂-CuAl(001)", "precursor": "Cu(dmap)2", "co_reactants": ["Al(C2H5)3"], "abbreviations": {"Hdmap": "1-dimethylamino-2-propanol, C5H13NO", "dmap": "1-dimethylamino-2-propoxide, C5H12NO"}, "about": "A calculated cycle of thermal atomic layer deposition (ALD), in growth on one face of the film itself, so it says nothing of nucleation on another material. Its values are calculated, and use a measurement only where they say so. The precursor and the process may never have been tried, and volatility wasn't calculated. * marks an adsorbed species, (g) a gas and (s) a solid. Formulas show which atoms are joined, and no multiple bonds.", "caveat": "In rev-vdW-DF2's tests of this slab with Cl, CO and an adatom, a finer k-mesh than the energies' moved an energy of adsorption by up to 0.02 eV (1.6%), a wider cell (where the site was the same) by 0.01 eV (1.1%), and more held layers by 0.05 eV (3.6%), where the percentages are of those energies' mean size. The film is taken to be this form of the crystal, though it may grow in another, or be amorphous.", "series": ["Thermal ALD on η₂-CuAl(001) with Al(C2H5)3, in which the metal's precursor changes", "Thermal ALD on η₂-CuAl(001) from Cu(dmap)2, in which the co-reactant changes", "Thermal ALD from Cu(dmap)2 and Al(C2H5)3, in which the film or its face changes"], "conditions": "Cu(dmap)2 at 10 Pa for 2 s, then Al(C2H5)3 at 100 Pa for 10 s, each followed by 5 s in vacuum. Single Al(C2H5)3 units are in equilibrium with larger molecules, which are taken to land as such units with no barrier.", "method": {"slab": "The slab was cut from the crystal at rev-vdW-DF2's lattice (a = 12.064, b = 4.085, c = 6.914 Å), and is 11.3 Å thick, with its lowest 70% of atoms held and Al and Cu outermost. That cell is monoclinic, with β = 124.9°. In rev-vdW-DF2 it had the lowest surface energy of 43 endings of 6 low-index faces that aren't polar, each in its smallest cell, at chemical potentials midway between those of the film's equilibria with its two neighbouring solids.", "dft": "Plane-wave PAW DFT in our DFT code. Each adsorbed fragment and each step was calculated alone on a slab about 11 to 14 Å wide. Learned potentials proposed poses and paths, and rev-vdW-DF2 gave the structures and the adsorbates' harmonic vibrations. r²SCAN+rVV10, optB88-vdW and RPBE are single points on those. optB88-vdW is close kin to rev-vdW-DF2, so their agreement shows little. RPBE has no dispersion, and can leave a molecule unbound on those structures, which acts as a false barrier to its landing, so its kinetics means little for bulky precursors.", "network": "The steps were listed by rule: the loss of each ligand, the scissions of small fragments, chosen transfers of H and of ligands, and the ways to volatile products. A step outside that list may be faster. A metal complex or silane that any of our cycles doses is taken only in the pose in which it lands, even where a step makes it on the face. Some have a form that is lower by 0.2 to about 2 eV, so such a step can be far too slow. A larger ligand breaks down only by the one or two routes that a rough search with the learned potential PET-MAD found easiest, and takes H in one order. That choice matters: for one Ru precursor, adding other cycles' carbon fragments cut the growth 7 to 600 times, and the precursor's own deposition thousands of times. The co-reactant by itself runs on all this cycle's steps, which depend on the precursor's ligands, so its own deposit, and whether growth counts as self-limited, can differ greatly between cycles on one face.", "rates": "Harmonic transition-state theory, on the adsorbates' own modes less a saddle's lowest, with those under 50 cm⁻¹ raised to that, and ideal gases with their full entropy. There's no tunnelling, and equivalent paths count once. Diffusion and a molecule's landing in its adsorbed state are assumed to have no barrier. An atom joins or leaves a solid, with no barrier, as a bare adatom. On a flat face a lone one usually lies well above the solid, so the last ligand may leave more easily at a real step or island. A metal atom can also do so with one of the face's O, as at a kink, and in a further run with one halogen. Either can give etching, which may or may not be real. Where DFT's layers of a compound film's own elements, or of Al or Zn, gather into islands, atoms also pass straight between those and the solids, which can speed etching as well as growth, though a step's values are a lone adatom's. Other atoms first have to leave theirs.", "simulation": "Our own mean-field rate equations, with 15 sites a nm² and nothing fitted to measurements, ran from the clean face for up to 100 cycles. Residues can go on building up for thousands, so even a growth that isn't marked as still changing may later fall, or stop. By-products never return, one with a metal, Si or B but no C or H leaves no faster than its vapour pressure in that functional allows (where it isn't also a reactant, and the calculated solids and 100 Pa of O2 can make it up; RPBE's is often many powers of ten above the others', and can give false etching), and the face keeps its structure. In a cycle, residues stay on top and block the face, and a solid that their chemical potentials favour is only noted. The precursor was also run by itself, on the steps that all its cycles on this face share, and once more with its metal's carbides, nitrides, oxides and phosphides free to grow and one atomic layer of the film within reach. Any carbon of its own can also become graphite, with no barrier, in a third such run, and in no other. In those three its own O, and its N except on a nitride, are crowded as its other fragments are. No other solid has a surface of its own, so the model can miss the growth of an oxide that ends a real window. The cycles ended sooner only where they repeated exactly, or were very slow to integrate. Any others are marked as still changing if their deposit varied by over 5% plus 0.005 atoms a nm² in the last 30, unless they swing. A swing's mean can depend on the time steps. The metal and each calculated compound of the film's two elements can grow, with no barrier to nucleation or to mixing, though a bare metal atom reaches a compound only through its pure solid, and one atomic layer of the earlier film can react in each cycle, or in the whole of a reactant's run by itself. Many windows rest on that depth. Bare foreign adatoms that are under 1e-20 a site name no solid, unless the face also holds islands of them, or bare carbon chains.", "crowding": "A fragment's binding weakens as in DFT's layers of it, or of one with the same two or more atoms other than H, and steeply beyond the densest, which a small cell can make too sharp for a large ligand. Any other, and NH3, is raised by the layer's spreading pressure times its van der Waals footprint, and if it's volatile by at most its binding. Any attraction in DFT's layers is left out, unless single atoms gather into islands. A gas with a calculated vapour pressure counts as volatile above 1e-4 Pa, a sharp switch that can itself start or stop the growth. Only this cycle's own layers lend their curves, so another cycle on this face may crowd the same fragment differently. A molecule that may lie on top of the layer takes almost no room, so one that evaporates slowly can pile up past a layer. A metal complex's saddle is raised as its reactants are, and any other by the mean of its two sides. There are no hydrogen bonds between unlike species, so NH3 and H2O are hindered too much. In 5678 of our rev-vdW-DF2 calculations of a fragment or a saddle in a layer of another, made after this rule was chosen, the mean rise was 0.52 eV, and 0.80 eV by this rule, whose mean error was 0.50 eV (77% of the rises' mean size). 40% of those layers were of O, CO, Cl or F, and 75% on pure metals. A full layer can jam, since a step's products need their whole size in it, which can give a false lack of growth. Growth can be very sensitive to those sizes: making one residue 7% smaller cut one cycle's a hundredfold, and giving fragments that differ only in H their own sizes, in place of one, moved some onsets by over 200 K, in several functionals alike. The model also assumes that H crowds only H, that bare metal atoms crowd only each other, that a co-reactant's own O, N, halogen, Si, B, Al or Zn species crowd only each other (but for O beside a halide or oxide precursor), and that all the rest crowd each other. In DFT's layers those groups do crowd each other. The assumption stands in for a real layer's defects and for reactions on top of it, so the groups' amounts can add up to more than a real face holds. One further run has a single group. Where a layer was calculated in two cells, and its lone fragment binds more strongly in the wider one than in the narrower, that gain is left out, as is any smaller repulsion."}, "checks_against_measurements": ["This model missed our pass mark against published processes (70% of each outcome right, and temperatures within 50 K, better than guessing their median and 75% in order). So did an earlier version, whose cases guided its changes. It ran at its own doses, on flat faces, and is fitted to no case, but wasn't built blind to any. Growth counted, self-limited or not, at any temperature that the paper tried, unless one foreign solid stayed favoured. The figures are rev-vdW-DF2's. Its new cases are too few for a pass. Of 6 processes that grew the metal, it grew it in 3, but all of those are just old cases with one more dose. In 6 that grew an oxide or a nitride, it grew no metal, but nothing else either. For 7 precursors, its temperatures of decomposition were a mean 219 K from the published ones (42% of the absolute temperature; +162 K with its sign), or 120 K (23%; +40 K) if their carbon can become graphite, against 85 K for guessing their median. Many of the published ones are only upper bounds, and one is disputed. On the old cases, which are no test of the changes, it grew the metal in 19 of the 24 that did (RPBE in 4, and rev-vdW-DF2 in 2 if every adsorbate crowds every other), and wrongly in 3 of the 11 that didn't. It was off by 78 K (16%; +58 K) in 18 lowest reported temperatures of growth, against 47 K for guessing, and by 267 K (50%; +255 K) in 8 of decomposition, or 126 K (24%; +37 K) with graphite, against 86 K. Temperatures outside 50 to 650 °C count as those ends, and without graphite 9 of the 15 precursors didn't decompose below 650 °C. Most of the processes that grew the metal burn the ligands of Ru, Rh or Ir, and none confirms the model's growth from a chloride, or of a silicide or an aluminide.", "The model also missed our pass mark on published processes for Co, Cu, Ni, Pt, W and four nitrides, with no silicide or aluminide among them. They were listed beforehand, but the model was then changed after runs on closely related cycles, and a few weren't calculated. In rev-vdW-DF2 it grew the metal in 13 of 15 that did (7 if every adsorbate crowds every other, and 4 in RPBE), though two of those were only a Cu precursor's own decomposition. The count stayed at 13 until more of nitrogen's steps were added, which made it 14, but that came after these results had been seen, so the gain is no test. It grew the metal in just 2 of 12 more that had been set aside as poorer tests. It grew a conducting nitride in 2 of 10 that did, and only from 450 °C. Of 28 that gave an oxide, another nitride or nothing, it wrongly grew the conductor in 11 (4 with that crowding), and nothing in 14. With O₂ or O₃ as the only co-reactant, all 12 processes of Co, Cu, Ni and W really gave oxides, but it gave the metal in 7. It was off by a mean 122 K (23% of the absolute temperature; +89 K with its sign) in 11 lowest reported temperatures of growth, most of all on the nitrides, against 79 K for guessing their median. In 11 temperatures of decomposition, many only bounds and none on Cu or Ni, it was off by 264 K (51%; +264 K), or 135 K (26%; +84 K) with graphite, against 66 K. Those figures count as 650 °C the 2 that didn't grow below that, and the 7 that didn't decompose (1 with graphite).", "Against the tabulated enthalpies of 26 whole reactions of 12 precursors (halides, carbonyls and RuO₄), for each molecule of precursor, the mean absolute error was 1.57 eV (47% of the mean size) in rev-vdW-DF2, 1.59 (47%) in r²SCAN+rVV10, 1.94 (57%) in optB88-vdW and 1.76 (52%) in RPBE. Every one was too far uphill in every method, so the methods' spread doesn't show this error. VASP repeated three of them in all but RPBE, and was a further 0.05 to 0.36 eV uphill (2% to 13% of the error). In rev-vdW-DF2, 93 differences between them of over 0.3 eV (5.1 on average) were 15% off, and 95% had the right sign. So rev-vdW-DF2 missed our pass mark (0.5 eV and 15%). For 3 that burn two precursors' ligands, the mean absolute error was 5.53 eV (8.9% of the mean size) in rev-vdW-DF2, 4.46 (7.1%) in r²SCAN+rVV10, 5.67 (9.1%) in optB88-vdW and 4.88 (7.8%) in RPBE. So rev-vdW-DF2 missed our pass mark (the same).", "Against 15 barriers of small molecules on Ru, Rh, Ir and NiAl, derived from measurements (three are those of functionals that match molecular beams, one of them RPBE), the mean absolute error was 0.41 eV (46% of the mean size) in rev-vdW-DF2, 0.50 (55%) in r²SCAN+rVV10, 0.35 (39%) in optB88-vdW and 0.16 (18%) in RPBE. On average rev-vdW-DF2 put the 7 from the gas 0.56 eV (77%) too low, the 5 splittings on the surface 0.29 eV (31%) too low and the 3 recombinations 0.28 eV (22%) too high. In rev-vdW-DF2, 29 differences between them of over 0.2 eV (0.87 on average) were 58% off, and 86% had the right sign. So rev-vdW-DF2 missed our pass mark (0.2 eV and 25%, with differences under 50% off and 85% right in sign). RPBE met it. Trends between faces are barely tested. No measured case had a halogen, a precursor or a large ligand, or was on Mo or a silicide.", "Against 9 binding energies of H, O and small molecules on Ru, Rh and Ir, derived from measurements, the mean absolute error was 0.33 eV (29% of the mean size) in rev-vdW-DF2, 0.49 (43%) in r²SCAN+rVV10, 0.33 (29%) in optB88-vdW and 0.29 (25%) in RPBE. In rev-vdW-DF2, all of them were too strong. RPBE's error is mostly that of NH₃ and two alkanes, which it binds too weakly or not at all. In rev-vdW-DF2, 7 differences between them of over 0.2 eV (0.61 on average) were 25% off, and 100% had the right sign. So rev-vdW-DF2 missed our pass mark (0.2 eV and 25%, with differences under 50% off and 85% right in sign). Trends between faces are barely tested. No measured case had a halogen, a precursor or a large ligand, or was on Mo or a compound."], "this_network": {"fragments": 84, "steps": {"with a saddle": 128, "with no saddle on their lowest proposed path": 1}, "layers": 20}, "how_steps_are_given": "Each functional's list is the reaction energy and the barrier (electronic, in eV), and log10 of the rate constant per second at 200, 300 and 400 °C. All are for the bare face, and count from reactants that lie apart, so crowding changes them. A rate is the constant times each reactant's coverage, and a landing's is for one site at its dose's pressure. The bonds and the prefactor are rev-vdW-DF2's, and the prefactor goes with the electronic barrier at 300 °C. The lists of fastest steps rank only scissions, chosen transfers and desorption, and not additions or most other reverse steps, which may be faster.", "cycle": {"simulation": "rev-vdW-DF2's at 175 °C", "outcome": "growth, off the film's composition, with solid C favoured; the co-reactant by itself, from the clean face, goes on depositing its own metal", "its last cycle's balance for each Cu atom, to two figures, without traces but with side reactions, which an endless supply of gas can make huge": "Cu(dmap)2(g) + 2 Al(C2H5)3(g) → 0.14 Cu3Al(s) + 0.56 Cu(s) + 1.9 Al(C2H5)2(dmap)(g) + 0.069 Hdmap(g) + 0.073 CH3N(CH3)CH2C(CH3)O(g) + 2.2 C2H4(g) + 0.053 C2H6(g) + 1.1 H2(g)", "route": "One closed route along that cycle's net flows, for one unit of Cu. Others run beside it, so its net reaction needn't be the balance.", "net": {"reaction": "Cu(dmap)2(g) + 2 Al(C2H5)3(g) → Cu(s) + 2 Al(C2H5)2(dmap)(g) + 2 C2H4(g) + H2(g)", "electronic energy, and free energy at 200, 300 and 400 °C with each gas at 1 bar, in eV": {"rev-vdW-DF2": [-3.04, -4.22, -4.42, -4.62], "r²SCAN+rVV10": [-2.9, -4.08, -4.28, -4.48], "optB88-vdW": [-3.13, -4.31, -4.51, -4.71], "RPBE": [-2.61, -3.79, -3.99, -4.19]}, "agreement": "The functionals agree on the sign at 300 °C, where they differ by up to 0.52 eV, or 12% of its mean size.", "by_other_methods": {"about": "Enthalpy at 298 K, partly from measurement. The gases and the solid's free atoms are in each method, in Gaussians, with rev-vdW-DF2's vibrations. The atoms condense by their elements' measured enthalpies of sublimation (CRC Handbook, 2000), and a compound forms from its elements in rev-vdW-DF2. It has no spin–orbit coupling, whose lowering of a heavy atom would put deposition further downhill. No rate or simulation uses it. Against the tabulated enthalpies of 12 reductions of gaseous halides and oxides by H₂, the mean absolute error was 0.46 eV (20% of the mean size) in ωB97M-V, 0.55 (23%) in ωB97M(2) and 0.35 (15%) in CCSD(T). So ωB97M-V missed our pass mark (0.5 eV and 15%). On the 26 reactions by which the slabs' methods were checked, the mean absolute error was 0.72 eV (21% of the mean size) in ωB97M-V, 0.85 (25%) in ωB97M(2) and 0.32 (9.4%) in CCSD(T). No scored case had Rh or Ir.", "enthalpy_at_25_°C_eV": {"ωB97M-V": -3.24, "ωB97M(2)": -3.19}}}, "doses": [{"dose": "Cu(dmap)2", "sum": "Cu(dmap)2(g) → Cu(s) + 2 dmap*", "steps": [{"step": "Cu(dmap)2(g) → Cu(dmap)2*", "rev-vdW-DF2": [-5.0, 0.0, 3.7, 3.7, 3.6], "r²SCAN+rVV10": [-5.22, 0.0, 3.7, 3.7, 3.6], "optB88-vdW": [-5.29, 0.0, 3.7, 3.7, 3.6], "RPBE": [-2.72, 0.0, 3.7, 3.7, 3.6]}, {"step": "Cu(dmap)2* → Cu(dmap)* + dmap*", "rev-vdW-DF2": [-0.71, 0.6, 8.0, 9.1, 9.9], "r²SCAN+rVV10": [-0.54, 0.76, 6.3, 7.7, 8.7], "optB88-vdW": [-0.68, 0.6, 8.0, 9.1, 9.9], "RPBE": [-1.02, 0.03, 13.0, 13.1, 13.1], "bonds_at_the_saddle": "Cu–O 3.07 Å", "log10_prefactor": 14.4}, {"step": "Cu(dmap)* → Cu* + dmap*", "note": "Its top is the highest of several saddles.", "rev-vdW-DF2": [0.02, 0.54, 7.0, 7.9, 8.6], "r²SCAN+rVV10": [0.34, 0.78, 4.3, 5.8, 6.8], "optB88-vdW": [-0.05, 0.46, 7.8, 8.6, 9.2], "RPBE": [0.25, 0.64, 5.8, 7.0, 7.8], "bonds_at_the_saddle": "Cu–N 2.79 Å", "log10_prefactor": 12.7}, {"step": "Cu* → Cu(s)", "reaction_energy_eV": {"rev-vdW-DF2": -0.56, "r²SCAN+rVV10": -0.84, "optB88-vdW": -0.5, "RPBE": -0.47}}]}, {"dose": "Al(C2H5)3", "sum": "2 Al(C2H5)3(g) + 2 dmap* → 2 Al(C2H5)2(dmap)(g) + 2 C2H4(g) + H2(g)", "steps": [{"step": "Al(C2H5)3(g) → Al(C2H5)3*", "times": "2", "rev-vdW-DF2": [-1.5, 0.0, 4.9, 4.8, 4.8], "r²SCAN+rVV10": [-1.74, 0.0, 4.9, 4.8, 4.8], "optB88-vdW": [-1.55, 0.0, 4.9, 4.8, 4.8], "RPBE": [-0.22, 0.0, 1.0, 0.8, 0.6]}, {"step": "Al(C2H5)3* → Al(C2H5)2* + C2H5*", "times": "2", "rev-vdW-DF2": [-0.4, 0.02, 11.9, 11.9, 12.0], "r²SCAN+rVV10": [-0.27, 0.05, 11.6, 11.7, 11.8], "optB88-vdW": [-0.42, 0.02, 11.9, 12.0, 12.0], "RPBE": [-0.47, 0.0, 12.3, 12.3, 12.3], "bonds_at_the_saddle": "Al–C 2.71 Å", "log10_prefactor": 12.2}, {"step": "Al(C2H5)2* + dmap* → Al(C2H5)2(dmap)*", "times": "2", "note": "Its lowest proposed path had no saddle. Any further barrier is the height of a pose on that path over the lowest one.", "rev-vdW-DF2": [-0.33, 0.55, 7.7, 8.8, 9.6], "r²SCAN+rVV10": [-0.53, 0.46, 8.7, 9.7, 10.3], "optB88-vdW": [-0.35, 0.53, 7.9, 9.0, 9.8], "RPBE": [-0.14, 0.57, 7.6, 8.7, 9.5], "log10_prefactor": 13.7}, {"step": "Al(C2H5)2(dmap)* → Al(C2H5)2(dmap)(g)", "times": "2", "rev-vdW-DF2": [2.11, 2.11, -2.6, 1.1, 3.8], "r²SCAN+rVV10": [2.37, 2.37, -5.4, -1.1, 1.8], "optB88-vdW": [2.23, 2.23, -3.9, 0.1, 2.9], "RPBE": [0.29, 0.29, 13.0, 13.1, 13.1], "log10_prefactor": 19.7}, {"step": "C2H5* → C2H4* + H*", "times": "2", "rev-vdW-DF2": [0.14, 1.32, -0.4, 1.8, 3.3], "r²SCAN+rVV10": [0.28, 1.39, -1.2, 1.1, 2.7], "optB88-vdW": [0.04, 1.36, -0.9, 1.4, 3.0], "RPBE": [0.29, 1.49, -2.2, 0.2, 2.0], "bonds_at_the_saddle": "C–H 1.64 Å", "log10_prefactor": 13.3}, {"step": "C2H4* → C2H4(g)", "times": "2", "rev-vdW-DF2": [1.38, 1.38, 2.6, 5.0, 6.7], "r²SCAN+rVV10": [1.38, 1.38, 2.6, 5.1, 6.8], "optB88-vdW": [1.48, 1.48, 1.5, 4.2, 6.0], "RPBE": [0.81, 0.81, 8.6, 10.0, 11.0], "log10_prefactor": 17.2}, {"step": "2 H* → H2*", "rev-vdW-DF2": [0.36, 0.85, 4.6, 6.1, 7.2], "r²SCAN+rVV10": [0.34, 0.98, 3.3, 5.0, 6.2], "optB88-vdW": [0.46, 0.93, 3.8, 5.4, 6.6], "RPBE": [0.26, 0.89, 4.3, 5.8, 6.9], "bonds_at_the_saddle": "H–H 0.97 Å", "log10_prefactor": 13.6}, {"step": "H2* → H2(g)", "rev-vdW-DF2": [0.05, 0.05, 12.0, 12.0, 11.9], "r²SCAN+rVV10": [0.05, 0.05, 12.1, 12.0, 11.9], "optB88-vdW": [0.06, 0.06, 11.9, 11.9, 11.8], "RPBE": [-0.01, 0.0, 12.7, 12.5, 12.4], "log10_prefactor": 12.4}]}]}, "competing_reactions": {"fastest_steps_of_each_reactant_and_ligand": {"Cu(dmap)2*": [{"step": "Cu(dmap)2* → Cu(dmap)* + dmap*", "values": "as above"}, {"step": "Cu(dmap)2* → Cu(CH3N(CH3)CH2C(CH3)O)(dmap)* + H*", "rev-vdW-DF2": [0.67, 1.88, -3.3, -0.2, 2.0], "r²SCAN+rVV10": [0.83, 2.11, -5.8, -2.3, 0.3], "optB88-vdW": [0.63, 1.87, -3.2, -0.1, 2.1], "RPBE": [0.85, -0.6, 2.0, 3.9], "bonds_at_the_saddle": "C–H 2.09 Å", "log10_prefactor": 16.3}, {"step": "Cu(dmap)2* + H* → Cu(dmap)* + Hdmap*", "rev-vdW-DF2": [0.37, 1.91, -4.7, -1.3, 1.2], "r²SCAN+rVV10": [0.43, 2.01, -5.8, -2.1, 0.4], "optB88-vdW": [0.58, 2.07, -6.5, -2.7, -0.1], "RPBE": [-0.07, 1.5, -0.4, 2.3, 4.2], "bonds_at_the_saddle": "Cu–O 2.47 Å, O–H 1.29 Å", "log10_prefactor": 15.5}, {"step": "Cu(dmap)2* → Cu(dmap)2(g)", "rev-vdW-DF2": [5.0, 5.0, -32.7, -23.6, -17.2], "r²SCAN+rVV10": [5.22, 5.22, -35.0, -25.5, -18.9], "optB88-vdW": [5.29, 5.29, -35.7, -26.1, -19.4], "RPBE": [2.72, 2.72, -8.4, -3.5, -0.1], "log10_prefactor": 20.4}], "Al(C2H5)3*": [{"step": "Al(C2H5)3* → Al(C2H5)2* + C2H5*", "values": "as above"}, {"step": "Al(C2H5)3* → Al(C2H5)3(g)", "rev-vdW-DF2": [1.5, 1.5, 3.3, 5.9, 7.7], "r²SCAN+rVV10": [1.74, 1.74, 0.7, 3.8, 5.9], "optB88-vdW": [1.55, 1.55, 2.7, 5.4, 7.3], "RPBE": [0.22, 0.22, 13.0, 13.1, 13.1], "log10_prefactor": 19.1}], "dmap*": [{"step": "dmap* → CH3N(CH3)CH2C(CH3)O* + H*", "rev-vdW-DF2": [0.26, -2.3, 0.4, 2.4], "r²SCAN+rVV10": [0.34, -3.0, -0.1, 1.9], "optB88-vdW": [0.18, -2.3, 0.4, 2.3], "RPBE": [0.37, 1.59, -2.0, 0.6, 2.5], "bonds_at_the_saddle": "C–H 2.02 Å", "log10_prefactor": 14.7}], "C2H5*": [{"step": "C2H5* → C2H4* + H*", "values": "as above"}, {"step": "C2H5* → CH3CH* + H*", "rev-vdW-DF2": [0.54, 1.71, -4.1, -1.2, 0.8], "r²SCAN+rVV10": [0.73, 1.84, -5.5, -2.4, -0.1], "optB88-vdW": [0.44, 1.75, -4.5, -1.5, 0.6], "RPBE": [0.64, 1.8, -5.0, -1.9, 0.2], "bonds_at_the_saddle": "C–H 1.65 Å", "log10_prefactor": 13.8}, {"step": "C2H5* → CH2* + CH3*", "rev-vdW-DF2": [0.05, 2.33, -11.1, -6.8, -3.9], "r²SCAN+rVV10": [0.14, 2.35, -11.4, -7.1, -4.1], "optB88-vdW": [-0.07, 2.36, -11.5, -7.2, -4.1], "RPBE": [0.08, 2.41, -12.0, -7.6, -4.5], "bonds_at_the_saddle": "C–C 2.25 Å", "log10_prefactor": 13.6}]}, "the_precursor_alone": {"about": "One dose and purge of the precursor on the clean face at 400 °C, in rev-vdW-DF2's simulation.", "gases_given_off_less_taken_up_per_nm2": {"CH3N(CH3)CH2C(CH3)O(g)": 4600, "Cu(dmap)2(g)": -3500, "Hdmap(g)": 2400, "H2(g)": 1100, "CH3NCH2(g)": 2.9, "HCN(g)": 0.32, "CH3CCH(g)": 0.077}, "left_on_each_nm2": {"Cu*": 8.2, "O*": 3.2, "CHCC*": 3.1, "C*": 0.25}, "one_of_its_routes": "Cu(dmap)2(g) → Cu(s) + Hdmap(g) + CH3N(CH3)CH2C(CH3)O(g)", "steps": [{"step": "Cu(dmap)2(g) → Cu(dmap)2*", "values": "as above"}, {"step": "Cu(dmap)2* → Cu(dmap)* + dmap*", "values": "as above"}, {"step": "Cu(dmap)* → Cu* + dmap*", "values": "as above"}, {"step": "dmap* → CH3N(CH3)CH2C(CH3)O* + H*", "values": "as above"}, {"step": "dmap* + H* → Hdmap*", "rev-vdW-DF2": [1.08, 1.37, -1.3, 1.2, 2.9], "r²SCAN+rVV10": [0.96, 1.39, -1.6, 0.9, 2.7], "optB88-vdW": [1.26, 1.48, -2.6, 0.1, 2.0], "RPBE": [0.95, 1.37, -1.4, 1.1, 2.8], "bonds_at_the_saddle": "O–H 1.26 Å", "log10_prefactor": 13.2}, {"step": "Hdmap* → Hdmap(g)", "rev-vdW-DF2": [1.5, 1.5, 3.4, 6.0, 7.8], "r²SCAN+rVV10": [1.4, 4.4, 6.4], "optB88-vdW": [1.6, 1.6, 2.3, 5.1, 7.0], "RPBE": [0.24, 0.24, 13.0, 13.1, 13.1], "log10_prefactor": 19.1}, {"step": "CH3N(CH3)CH2C(CH3)O* → CH3N(CH3)CH2C(CH3)O(g)", "rev-vdW-DF2": [2.81, 2.81, -8.6, -3.6, -0.1], "r²SCAN+rVV10": [2.95, 2.95, -10.1, -4.8, -1.1], "optB88-vdW": [3.01, 3.01, -10.8, -5.4, -1.6], "RPBE": [1.32, 1.32, 7.3, 9.5, 11.1], "log10_prefactor": 21.1}, {"step": "Cu* → Cu(s)", "values": "as above"}]}, "by_thermodynamics": {"about": "Each reactant's most favourable overall reaction by itself or with the film, whatever its rate, among the calculated solids and this network's gases, by rev-vdW-DF2's free energy at 300 °C.", "Cu(dmap)2": {"reaction": "82/5 CuAl(s) + Cu(dmap)2(g) → 29/15 Cu9Al4(s) + 2/3 Al2O3(s) + 4/3 Al4C3(s) + 2 AlN(s) + 6 CH4(g)", "electronic energy, and free energy at 200, 300 and 400 °C with each gas at 1 bar, in eV": {"rev-vdW-DF2": [-16.67, -20.21, -20.8, -21.41], "r²SCAN+rVV10": [-18.02, -21.56, -22.15, -22.75], "optB88-vdW": [-17.95, -21.49, -22.09, -22.69], "RPBE": [-14.76, -18.3, -18.89, -19.49]}, "agreement": "The functionals agree on the sign at 300 °C, where they differ by up to 3.26 eV, or 16% of its mean size."}, "Al(C2H5)3": {"reaction": "18/5 CuAl(s) + Al(C2H5)3(g) → 2/5 Cu9Al4(s) + 3/4 Al4C3(s) + 15/4 CH4(g)", "electronic energy, and free energy at 200, 300 and 400 °C with each gas at 1 bar, in eV": {"rev-vdW-DF2": [-2.62, -4.14, -4.41, -4.67], "r²SCAN+rVV10": [-2.96, -4.48, -4.74, -5.01], "optB88-vdW": [-2.78, -4.3, -4.57, -4.83], "RPBE": [-2.06, -3.58, -3.85, -4.11]}, "agreement": "The functionals agree on the sign at 300 °C, where they differ by up to 0.89 eV, or 20% of its mean size."}}, "decomposition_in_the_gas": {"method": "Single points in Gaussian bases in our DFT code, on PBE0-D3(BJ) structures, for the single steps that a search with the learned potential OrbMol-v2 found likeliest. Saddles have transition-state theory's rates, and bonds that break without one a ceiling, from rejoining at every collision. The rates are for 10 Pa of the vapour in 100 Pa of N2, and are forward ones alone, so less is lost where the products rejoin. Surfaces, chains and routes of several steps aren't counted, and can be far faster. Against 5 measured rates of silanes' and aluminium alkyls' eliminations at high pressure, the rates were off by a mean factor of 18.1 in ωB97M-V, 19.8 in PBE0-D3(BJ) and 86.0 in r²SCAN-D4. As free-energy barriers, in ωB97M-V, 8 differences between them of over 0.2 eV (0.68 on average) were 29% off, and 100% had the right sign. So ωB97M-V missed our pass mark (tenfold, with differences under 50% off and 85% right in sign). No transition metal's rate was checked, nor the slowing at low pressure. These rates aren't in the simulation.", "Cu(dmap)2": {"fastest_at_400_°C": "Cu(dmap)2 → CuH(dmap) + CH3N(CH3)CH2C(CH3)O", "log10 of the calculated channels' forward rate per second at 200, 300 and 400 °C": {"ωB97M-V": [-3.4, -0.4, 1.7], "PBE0-D3(BJ)": [-2.5, 0.4, 2.4], "r²SCAN-D4": [-1.3, 1.3, 3.2], "ωB97M(2)": [-3.2, -0.2, 1.9]}}, "Al(C2H5)3": {"fastest_at_400_°C": "Al(C2H5)3 → AlH(C2H5)2 + C2H4", "log10 of the calculated channels' forward rate per second at 200, 300 and 400 °C": {"ωB97M-V": [-1.5, 1.0, 2.8], "PBE0-D3(BJ)": [-0.8, 1.6, 3.3], "r²SCAN-D4": [0.5, 2.6, 4.2], "ωB97M(2)": [-2.0, 0.6, 2.4], "CCSD(T)": [-1.8, 0.8, 2.6]}}}}, "simulated_growth": {"about": "Simulated every 25 °C. Growth is the metal's atoms a nm² in the last cycle, and counts from 0.15. It's unlimited, as in chemical vapour deposition, if it's over 30 or if a dose of the precursor by itself still deposits over a quarter as much after 200 to 1,900 s of it, on the shared steps, which lack any traps or routes that this cycle's add. That deposit may then still be changing, by tenfold or more. What one reactant deposits otherwise is named at about that share, and etching is a net loss of the metal. Such rates assume an endless supply of gas. Self-limited growth needn't be saturated, since the cycle may clear the residues that stop a reactant by itself. A window is where growth is self-limited, the metal's share of the deposit is within 9 at.% of the film's, the precursor doesn't go on depositing with its residues, and no foreign solid is named. One is named only if it's favoured at the end of every dose (in unlimited growth, of the precursor's), among the elements and the incomplete set of compounds, nearly all binary, that were calculated. The face also has to hold over one atom a nm² of each of its foreign elements, even if only in whole ligands, so a solid may be favoured within a window too. Of several, the one that gains most for each of its atoms is named, though another may be more stable. Where the cycles swing, and no solid passes that test in all of them, one that passes it in over half of them is named. All four functionals put every checked deposition from a halide, a carbonyl or RuO4 too far uphill, by about half of its enthalpy's mean size, so a lack of growth, or etching, may be false even where they agree.", "doubt": "Any metal from the precursor by itself grows at this compound face's rates, though it would soon cover the face, so such growth may be false. As the precursor lands, a ligand already lets go of much of its hold on the metal, so its binding includes that, and its first barriers aren't those of the whole molecule. Whether a search finds such a form is partly chance, and can make similar precursors' binding differ by over 2 eV. The precursor's carbon has no sink in the model's main runs, so any that stays shuts the face, and limits the growth by assumption. A lack of deposition by the precursor alone, or a window's upper end, is therefore no sign that it's stable. In the other limit, if its carbon can also become graphite with no barrier, which may be too easy, the precursor alone first goes on depositing at 175 °C in rev-vdW-DF2. Only bare C atoms and chains become graphite, so any other fragments can jam the face, and delay that by over 100 K. At 150 °C in rev-vdW-DF2, where no growth is given, Cu starts to deposit within 200 more cycles, though perhaps not as the pure film. A functional was run so long at one temperature at most, so growth may start late at others too. In rev-vdW-DF2 at 250 to 300 °C a dose converts or removes nearly all of the main solid in the one layer within reach, so with a deeper reach it might go on. Near or below the simulated amounts of O*, DFT's layers rebuild the face or react, so their saturation is unsure, and a real face may go on reacting.", "rev-vdW-DF2": {"outcomes": {"50 to 125 °C": "no growth of CuAl", "150 °C": "no growth of CuAl, with solid Al2O3 favoured; the co-reactant by itself, from the clean face, goes on depositing its own metal", "175 to 200 °C": "growth, off the film's composition, with solid C favoured; the co-reactant by itself, from the clean face, goes on depositing its own metal", "225 °C": "unlimited growth, off the film's composition, with solid C favoured; the co-reactant by itself, from the clean face, goes on depositing its own metal", "250 °C": "unlimited growth, with solid C favoured; a dose converts or removes nearly all of the main solid within reach, so the amounts may depend on that assumed depth; the co-reactant by itself, from the clean face, goes on depositing its own metal", "275 to 300 °C": "unlimited growth, off the film's composition, with solid C favoured; a dose converts or removes nearly all of the main solid within reach, so the amounts may depend on that assumed depth; the co-reactant by itself, from the clean face, goes on depositing its own metal", "325 to 425 °C": "unlimited growth, off the film's composition, with solid C favoured; the co-reactant by itself, from the clean face, goes on depositing its own metal", "450 °C": "unlimited growth, off the film's composition, with solid Al2O3 favoured; the co-reactant by itself, from the clean face, goes on depositing its own metal", "475 °C": "unlimited growth, with solid Al2O3 favoured; the co-reactant by itself, from the clean face, goes on depositing its own metal", "500 to 525 °C": "unlimited growth, off the film's composition, with solid Al2O3 favoured; the co-reactant by itself, from the clean face, goes on depositing its own metal", "550 to 650 °C": "unlimited growth, off the film's composition, with solid Al2O3 favoured; a dose converts or removes nearly all of the main solid within reach, so the amounts may depend on that assumed depth; the co-reactant by itself, from the clean face, goes on depositing its own metal"}, "°C": [100, 150, 200, 250, 300, 350, 400], "Cu in a cycle": [0, -0.043, 3.9, 5.6, 33, 200, 870], "Al in a cycle": [0, -0.037, 2.4, 3.9, 16, 38, 130], "Cu from the precursor alone, with no sink for its carbon": [0, 0.046, 0.89, 2.9, 28, 220, 880], "Cu from the precursor alone, if its residues can form solids, and its carbon graphite, with no barrier": [0, 0.046, 0.89, 2.9, 29, 210, 870], "atoms from Al(C2H5)3 alone, in one dose after a long exposure of the clean face": [0, 0.3, 6.9, 86, 800, 5200, 26000], "still_changing_in_the_last_cycle": "150 and 275 to 300 °C", "where_the_layer_swings_from_cycle_to_cycle_so_that_the_last_ones'_mean_is_given": "200 °C", "C left in broken ligands by its first dose": [0, 0, 0, 4.3, 9.5, 9.6, 9.6], "at_150_°C_where_the_cycles_give_no_growth": {"left_on_each_nm2": {"Cu*": 7.1, "dmap*": 3.1, "Al(dmap)*": 2.5}, "Cu in a cycle, as the mean of the last 20 of 200 more": 1.9, "most_limiting_step": "None was confirmed. Making Al* + dmap* → Al(dmap)* ten times faster both ways raises the growth a few cycles later from 1.9 to 3.5, the most of 15 tried that pile up no residue, but that gain fades. Over the last 20 of 200 more cycles the mean growth is 1.9 with that haste, and 1.9 without. No other step was followed so long."}}, "r²SCAN+rVV10": {"outcomes": {"50 to 150 °C": "no growth of CuAl", "175 °C": "no growth of CuAl, with solid Al2O3 favoured; the co-reactant by itself, from the clean face, goes on depositing its own metal", "200 °C": "growth, off the film's composition, with solid C favoured; a dose converts or removes nearly all of the main solid within reach, so the amounts may depend on that assumed depth; the co-reactant by itself, from the clean face, goes on depositing its own metal", "225 °C": "growth, with solid C favoured; a dose converts or removes nearly all of the main solid within reach, so the amounts may depend on that assumed depth; the co-reactant by itself, from the clean face, goes on depositing its own metal", "250 °C": "growth, off the film's composition, with solid Al2O3 favoured; the co-reactant by itself, from the clean face, goes on depositing its own metal", "275 °C": "unlimited growth, with solid C favoured; a dose converts or removes nearly all of the main solid within reach, so the amounts may depend on that assumed depth; the co-reactant by itself, from the clean face, goes on depositing its own metal", "300 to 450 °C": "unlimited growth, off the film's composition, with solid C favoured; the co-reactant by itself, from the clean face, goes on depositing its own metal", "475 to 500 °C": "unlimited growth, off the film's composition, with solid Al2O3 favoured; the co-reactant by itself, from the clean face, goes on depositing its own metal", "525 °C": "unlimited growth, with solid Al2O3 favoured; the co-reactant by itself, from the clean face, goes on depositing its own metal", "550 °C": "unlimited growth, off the film's composition, with solid Al2O3 favoured; the co-reactant by itself, from the clean face, goes on depositing its own metal", "575 to 625 °C": "unlimited growth, off the film's composition, with solid Al2O3 favoured; a dose converts or removes nearly all of the main solid within reach, so the amounts may depend on that assumed depth; the co-reactant by itself, from the clean face, goes on depositing its own metal", "650 °C": "unlimited growth, off the film's composition, with solid Al2O3 favoured; the co-reactant by itself, from the clean face, goes on depositing its own metal"}, "°C": [100, 150, 200, 250, 300, 350, 400], "Cu in a cycle": [0, 0.019, 2.9, 3.7, 8.0, 52, 280], "Al in a cycle": [0, 0, 0.53, 8.6, 2.6, 9.6, 40], "Cu from the precursor alone, with no sink for its carbon": [0, 0.0072, 0.2, 0.73, 6.7, 51, 280], "Cu from the precursor alone, if its residues can form solids, and its carbon graphite, with no barrier": [0, 0.0072, 0.2, 0.73, 6.7, 51, 280], "atoms from Al(C2H5)3 alone, in one dose after a long exposure of the clean face": [0, 0.042, 1.4, 19, 190, 1400, 7600], "C left in broken ligands by its first dose": [0, 0, 0, 1.2, 8.8, 7.5, 7.3], "at_175_°C_where_the_cycles_give_no_growth": {"left_on_each_nm2": {"dmap*": 3.3, "Al(dmap)*": 2.5, "Cu*": 2.2}, "most_limiting_step": "dmap* → CH3N(CH3)CH2C(CH3)O* + H*, in the dose and purge of Al(C2H5)3. Made ten times faster both ways, it raises the growth a few cycles later from 0.14 to 0.49, the most of 7 tried that pile up no residue. Over the last 20 of 200 more cycles the mean growth is 1.8 with that haste, and 0.14 without."}}, "optB88-vdW": {"outcomes": {"50 to 125 °C": "no growth of CuAl", "150 °C": "no growth of CuAl, with solid Al2O3 favoured", "175 °C": "unlimited growth, off the film's composition, with solid Al2O3 favoured; the co-reactant by itself, from the clean face, goes on depositing its own metal", "200 °C": "growth, off the film's composition, with solid C favoured; a dose converts or removes nearly all of the main solid within reach, so the amounts may depend on that assumed depth; the co-reactant by itself, from the clean face, goes on depositing its own metal", "225 °C": "unlimited growth, with solid C favoured; the co-reactant by itself, from the clean face, goes on depositing its own metal", "250 °C": "unlimited growth, off the film's composition, with solid C favoured; the co-reactant by itself, from the clean face, goes on depositing its own metal", "275 to 300 °C": "unlimited growth, off the film's composition, with solid C favoured; a dose converts or removes nearly all of the main solid within reach, so the amounts may depend on that assumed depth; the co-reactant by itself, from the clean face, goes on depositing its own metal", "325 to 425 °C": "unlimited growth, off the film's composition, with solid C favoured; the co-reactant by itself, from the clean face, goes on depositing its own metal", "450 °C": "unlimited growth, with solid C favoured; the co-reactant by itself, from the clean face, goes on depositing its own metal", "475 to 575 °C": "unlimited growth, off the film's composition, with solid Al2O3 favoured; the co-reactant by itself, from the clean face, goes on depositing its own metal", "600 °C": "unlimited growth, off the film's composition, with solid Al2O3 favoured; a dose converts or removes nearly all of the main solid within reach, so the amounts may depend on that assumed depth; the co-reactant by itself, from the clean face, goes on depositing its own metal", "625 to 650 °C": "unlimited growth, off the film's composition, with solid Al2O3 favoured; the co-reactant by itself, from the clean face, goes on depositing its own metal"}, "°C": [100, 150, 200, 250, 300, 350, 400], "Cu in a cycle": [0, 0.021, 4.2, 2.8, 12, 120, 740], "Al in a cycle": [0, 0, 1.1, 1.0, 2.4, 16, 160], "Cu from the precursor alone, with no sink for its carbon": [0, 0, 0.76, 1.5, 10, 130, 710], "Cu from the precursor alone, if its residues can form solids, and its carbon graphite, with no barrier": [0, 0, 0.76, 1.5, 10, 130, 710], "atoms from Al(C2H5)3 alone, in one dose after a long exposure of the clean face": [0, 0.095, 2.9, 35, 340, 2400, 13000], "still_changing_in_the_last_cycle": "150 and 350 °C", "C left in broken ligands by its first dose": [0, 0, 0, 4.0, 9.8, 9.6, 9.7], "at_150_°C_where_the_cycles_give_no_growth": {"left_on_each_nm2": {"dmap*": 4.0, "Cu*": 3.0, "Al(dmap)*": 2.5}, "most_limiting_step": "dmap* → CH3N(CH3)CH2C(CH3)O* + H*, in the dose and purge of Cu(dmap)2. Made ten times faster both ways, it raises the growth a few cycles later from 0.023 to 0.14, the most of 7 tried that pile up no residue. Over the last 20 of 200 more cycles the mean growth is 0.27 with that haste, and 0.038 without."}}, "RPBE": {"outcomes": {"50 to 175 °C": "no growth of CuAl", "200 to 225 °C": "unlimited growth, off the film's composition, with solid C favoured", "250 °C": "unlimited growth, off the film's composition, with solid C favoured; a dose converts or removes nearly all of the main solid within reach, so the amounts may depend on that assumed depth", "275 to 400 °C": "unlimited growth, off the film's composition, with solid C favoured", "425 °C": "unlimited growth, off the film's composition", "450 to 600 °C": "unlimited growth, off the film's composition, with solid Al2O3 favoured", "625 to 650 °C": "unlimited growth, off the film's composition, with solid C favoured"}, "°C": [100, 150, 200, 250, 300, 350, 400], "Cu in a cycle": [0, 0, 0.51, 8.4, 83, 650, 3600], "Al in a cycle": [0, 0, 0, 1.6, 20, 95, 79], "Cu from the precursor alone, with no sink for its carbon": [0, 0, 0.5, 7.1, 82, 650, 3600], "Cu from the precursor alone, if its residues can form solids, and its carbon graphite, with no barrier": [0, 0, 0.5, 7.1, 82, 650, 3600], "atoms from Al(C2H5)3 alone, in one dose after a long exposure of the clean face": [0, 0, 0.043, 0.72, 5.8, 44, 76], "earlier_cycles_that_did_grow_where_the_last_doesn't,_if_ten_or_more": {"175 °C": 24}, "C left in broken ligands by its first dose": [0, 0, 0, 0, 0, 0, 0], "at_175_°C_where_the_cycles_give_no_growth": {"left_on_each_nm2": {"Cu*": 8.2, "C2H5*": 3.7}, "most_limiting_step": "C2H5* → C2H4* + H*, in the dose and purge of Cu(dmap)2. Its barrier on the bare face is 1.49 eV. Made ten times faster both ways, it raises the growth a few cycles later from 0.13 to 0.63, the most of 16 tried that pile up no residue. Over the last 20 of 200 more cycles the mean growth is 0.63 with that haste, and 0.13 without."}}, "rev-vdW-DF2, if every adsorbate crowds every other": {"50 to 175 °C": "no growth of CuAl", "200 to 250 °C": "no growth of CuAl, with solid Al2O3 favoured; the co-reactant by itself, from the clean face, goes on depositing its own metal", "275 to 300 °C": "unlimited growth, off the film's composition, with solid C favoured; the co-reactant by itself, from the clean face, goes on depositing its own metal", "325 °C": "the cycles deposit an excess of the co-reactant's metal, off the film's composition, with solid Al2O3 favoured; the co-reactant by itself, from the clean face, goes on depositing its own metal", "350 °C": "unlimited growth, with solid C favoured; the co-reactant by itself, from the clean face, goes on depositing its own metal", "375 °C": "unlimited growth, off the film's composition, with solid C favoured; the co-reactant by itself, from the clean face, goes on depositing its own metal", "400 °C": "unlimited growth, with solid C favoured; the co-reactant by itself, from the clean face, goes on depositing its own metal", "425 to 450 °C": "unlimited growth, off the film's composition, with solid C favoured; the co-reactant by itself, from the clean face, goes on depositing its own metal", "475 to 500 °C": "unlimited growth, off the film's composition, with solid Al2O3 favoured; the co-reactant by itself, from the clean face, goes on depositing its own metal", "525 to 575 °C": "unlimited growth, off the film's composition, with solid Al2O3 favoured; a dose converts or removes nearly all of the main solid within reach, so the amounts may depend on that assumed depth; the co-reactant by itself, from the clean face, goes on depositing its own metal", "600 to 650 °C": "unlimited growth, off the film's composition, with solid Al2O3 favoured; the co-reactant by itself, from the clean face, goes on depositing its own metal"}}, "one_simulated_cycle": {"about": "Cycle 48 of rev-vdW-DF2's simulation at 175 °C, on each nm². Only the largest amounts are given.", "doses": [{"dose": "Cu(dmap)2", "gases_given_off_less_taken_up": {"Cu(dmap)2(g)": -2.8, "Al(C2H5)2(dmap)(g)": 0.69, "CH3N(CH3)CH2C(CH3)O(g)": 0.2, "Hdmap(g)": 0.19, "Al(C2H5)3(g)": 0.034, "H2(g)": 0.0097}, "left_after_its_purge": {"Cu*": 8.1, "dmap*": 3.2, "Al(C2H5)(dmap)*": 1.0, "Al(C2H5)2(dmap)*": 0.11, "Al(dmap)*": 0.095}, "change_in_solids": {"Cu(s)": 8.5, "Cu3Al(s)": -1.8, "Cu9Al4(s)": -0.036}}, {"dose": "Al(C2H5)3", "gases_given_off_less_taken_up": {"C2H4(g)": 6.2, "Al(C2H5)3(g)": -5.6, "Al(C2H5)2(dmap)(g)": 4.5, "H2(g)": 3.0, "C2H6(g)": 0.14}, "left_after_its_purge": {"Cu*": 8.1, "C2H5*": 2.7}, "change_in_solids": {"Cu(s)": -7.0, "Cu3Al(s)": 2.2, "Cu9Al4(s)": 0.044}}]}, "simulated_window_up_to_400_°C": {"rev-vdW-DF2": "none", "r²SCAN+rVV10": "none", "optB88-vdW": "none", "RPBE": "none", "agreement": "No functional has one.", "rev-vdW-DF2, if every adsorbate crowds every other": "none"}}